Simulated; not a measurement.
{"formula": "NaBiO3", "space_group": "R-3", "property": "relaxed structure and ground state", "method": {"name": "HSEsol", "program": "dft", "in_general": "The crystal is relaxed with density functional theory in a plane-wave PAW code, using HSEsol, a hybrid of PBEsol with a quarter of exact exchange at short range, with spin. DFT starts from a learned potential's guess (PET-MAD or PET-OMat) where that lies near the starting structure, and from the starting structure too where the guess goes far. A few collinear magnetic orders are tried wherever a moment survives, and the relaxation keeps the starting symmetry unless such an order lowers it. All this is at 0 K, for perfectly ordered crystals, without zero-point energy, spin–orbit coupling, a Hubbard U or long-range dispersion forces. Here r²SCAN relaxes each crystal first and searches its magnetic orders. HSEsol then relaxes it again on a coarser k-mesh, and its energy is corrected to the usual mesh by the change that r²SCAN shows between the two. In HSE06, where we tested it, that leaves an error of about 2 meV per atom in an insulator, and up to 20 in a metal. Where both functionals give a crystal no moments and a gap of over 0.15 eV, and r²SCAN shows that the coarser mesh displaces its structure, that is corrected in the same way.", "caveats": ["HSEsol keeps HSE06's screening length, which HSE06's authors chose partly by its agreement with 13 solids' measured band gaps, and this crystal may have been among them."]}, "values": {"volume_Å3_per_atom": 13.98, "density_g_per_cm3": 6.65, "formation_energy_eV_per_atom": -1.158, "band_gap_eV": 2.87, "least_direct_gap_eV": 2.95, "magnetic_order": "none"}, "structure": {"cell": {"a": 5.522, "c": 15.886}, "sites": [["Na", "6c", 0, 0, 0.1384], ["Bi", "6c", 0, 0, 0.3426], ["O", "18f", 0.0157, 0.3876, 0.9267]], "relaxed_in": "HSEsol", "starting_structure": "a measured one from the Crystallography Open Database", "before_relaxation": {"space_group": "R-3", "cell": {"a": 5.567, "c": 15.989}, "sites": [["Na", "6c", 0, 0, 0.1446], ["Bi", "6c", 0, 0, 0.3428], ["O", "18f", 0.0174, 0.3888, 0.9256]]}}, "measured": ["Measured at an unlisted temperature: a = 5.567 Å and c = 15.989 Å (Kumada et al., Materials Research Bulletin 35, 2397, 2000; COD 1526788). The relaxed volume is 2.2% smaller. In the measured cell, the relaxed fractional coordinates put every atom within 0.10 Å of its measured place."], "notes_on_the_results": {"notes": ["Relaxed NaBiO₃: space group R-3, 10 atoms in the primitive cell, 13.98 Å³ per atom, 6.65 g/cm³", "Neighbours: Na has 6 O (3 at 2.34 and 3 at 2.55 Å) [NaO₆ octahedron, angles 69 to 102°]. Bi has 6 O (3 at 2.06 and 3 at 2.11 Å) [BiO₆ octahedron, angles 80 to 98°]. O has 2 Bi at 2.06 and 2.11 Å (100° apart) and 2 Na at 2.34 and 2.55 Å. The shortest Bi–Bi distance is 3.20 Å, Na–Bi 3.24 Å and Na–Na 3.31 Å.", "Formation energy: −1.158 eV per atom, from bcc Na (space group Im-3m), rhombohedral Bi (space group R-3m) and O₂ molecules.", "Magnetism: no moments.", "r²SCAN had relaxed the crystal to 14.32 Å³ per atom.", "Band gap (HSEsol): 2.87 eV, indirect, from a point near k = (0.21, 0.06, 0.9) to Γ. The least direct gap is 2.95 eV, at Γ. On this structure r²SCAN's gap is 1.97 eV, from a point near k = (0.56, −0.36, 0.33) to Γ, and its least direct gap is 2.11 eV. Here k is in the reciprocal axes of the conventional cell."]}, "run_times": {"this_calculation": ["r²SCAN single point, 4 runs (10 atoms): from 5 s (50 k-points) to 9 s (320 k-points) on 4 vCPUs (Intel Xeon), summing to 30 s.", "r²SCAN relaxation (10 atoms, 4×4×4 k-mesh, 5 steps): 6 s on 4 vCPUs (Intel Xeon).", "HSEsol relaxation (10 atoms, 50 k-points, 6 steps): 92 s on 16 vCPUs (AMD EPYC).", "r²SCAN single point with band energies, 2 runs (10 atoms, 4×4×4 k-mesh): 7 s (bands at 41 k-points) and 9 s (bands at 89 k-points) on 4 vCPUs (Intel Xeon).", "HSEsol single point with band energies (10 atoms, 4×4×4 k-mesh, bands at 2 k-points): 18 s on 16 vCPUs (Intel Xeon).", "Together these used 33 vCPU-minutes."]}}